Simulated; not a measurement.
{"formula": "SrPdZrTe3", "space_group": "P2_1/m", "property": "relaxed structure and formation energy", "method": {"name": "r²SCAN+rVV10", "program": "dft"}, "notes": ["A learned potential took the relaxation's first steps, and DFT finished it. No distortion of lower symmetry was looked for, except any that an order of spins or orbitals brings, so the crystal may be unstable against one.", "The values with spin–orbit coupling rest on a further run, with no atom moved. All the others leave it out.", "The hull is built from a list of measured and predicted phases of these elements, in the same method. Most of those were relaxed by a learned potential and then loosely by DFT, which in a few left the potential's cell as it was.", "In our tests the cohesive energies of 22 transition metals missed by 0.4 eV per atom on average, and a compound carries its elements' errors in proportion.", "A label such as Te1 counts that element's sites, in the structure's order.", "Our list of phases has no other structure of this formula, so none was compared."], "caution": "Some of these results are doubtful; see the notes after them.", "structure": {"cell": {"a": 8.083, "b": 4.152, "c": 10.407, "beta": 107.8}, "sites": [["Sr", "2e", 0.246, 0.25, 0.2024], ["Pd", "2e", 0.4144, 0.25, 0.8915], ["Zr", "2e", 0.7915, 0.25, 0.3161], ["Te", "2e", 0.4355, 0.25, 0.641], ["Te", "2e", 0.7751, 0.25, 0.045], ["Te", "2e", 0.9302, 0.25, 0.6253]], "relaxed_in": "r²SCAN+rVV10", "before_relaxation": {"source": "a calculated one from the Alexandria database", "space_group": "P2_1/m", "cell": {"a": 8.148, "b": 4.176, "c": 10.492, "beta": 107.52}, "sites": [["Sr", "2e", 0.2501, 0.25, 0.2044], ["Pd", "2e", 0.414, 0.25, 0.8916], ["Zr", "2e", 0.7926, 0.25, 0.3158], ["Te", "2e", 0.4333, 0.25, 0.6397], ["Te", "2e", 0.7743, 0.25, 0.0446], ["Te", "2e", 0.9297, 0.25, 0.6243]]}}, "values": {"formation_energy_eV_per_atom": -1.244, "energy_above_hull_meV_per_atom": 25, "cohesive_energy_eV_per_atom": 4.56, "band_gap_eV": 0.0, "states_at_fermi_level_per_eV_per_atom": 0.1, "unenhanced_sommerfeld_coefficient_mJ_per_K2_per_mol_of_atoms": 0.24, "density_g_per_cm3": 6.67, "volume_Å3_per_atom": 27.72, "magnetic_order": "none", "formation_energy_with_spin_orbit_eV_per_atom": -1.235, "band_gap_with_spin_orbit_eV": 0.0, "states_at_fermi_level_with_spin_orbit_per_eV_per_atom": 0.1, "dimensions_of_bonding": 3, "is_polar": false, "nearest_neighbours_Å": {"Pd–Te": 2.66, "Zr–Te": 2.78, "Sr–Te": 3.27}, "neighbours": {"Sr": "7 Te at 3.27 to 3.65 Å [1 more Te at 4.35 Å]", "Pd": "4 Te (1 at 2.66, 2 at 2.78 and 1 at 2.86 Å), 2 Pd at 3.07 Å and 2 Zr at 3.09 Å [PdTe₄ tetrahedron, angles 97 to 116°]", "Zr": "6 Te at 2.78 to 3.07 Å and 2 Pd at 3.09 Å [ZrTe₆ octahedron, uneven bonds, angles 77 to 109°]", "Te1": "1 Pd at 2.66 Å, 2 Zr at 2.89 Å and 2 Sr at 3.32 Å", "Te2": "3 Pd (2 at 2.78 and 1 at 2.86 Å), 1 Zr at 2.78 Å and 3 Sr (2 at 3.27 and 1 at 3.65 Å)", "Te3": "3 Zr (2 at 2.98 and 1 at 3.07 Å) and 2 Sr at 3.33 Å"}, "shortest_distances_of_other_pairs_Å": {"Sr–Pd": 3.8}, "lowest_mixture_of_other_formulas": [{"formula": "PdZrTe2", "space_group": "P3m1", "share_of_atoms": 0.667, "formation_energy_eV_per_atom": -0.884, "structure_is_by_analogy": true}, {"formula": "SrTe", "space_group": "Fm-3m", "share_of_atoms": 0.333, "formation_energy_eV_per_atom": -2.04, "structure_is_from": "the Materials Project"}], "energy_above_that_mixture_meV_per_atom": 25}, "notes_on_the_results": {"notes": ["The states at the Fermi level are averaged over about 0.1 eV. Its bands overlap so little that this average may be what gives it most of them, so they and the Sommerfeld coefficient are only rough.", "Through its 7 Te, Sr shares faces with 2 Sr and 1 Zr, edges with 2 Sr, 3 Pd and 1 Zr, and corners with 5 Pd and 8 Zr. Through its 4 Te, Pd shares edges with 3 Sr, 2 Pd and 2 Zr, and corners with 5 Sr, 2 Pd (Pd–Te–Pd 97°) and 1 Zr. Through its 6 Te, Zr shares a face with 1 Sr, edges with 1 Sr, 2 Pd and 4 Zr, and corners with 8 Sr and 1 Pd.", "The formation energy is relative to fcc Sr (ferromagnetic in r²SCAN+rVV10, unlike the real metal; the moments lower that metal by about 8 meV per Sr atom), fcc Pd (ferromagnetic in r²SCAN+rVV10, unlike the real metal; the moments lower that metal by about 10 meV per Pd atom), ω-Zr (lower in r²SCAN+rVV10 than its usual form) and trigonal Te.", "No lower state came from starting with parallel spins.", "It has no gap, as the valence and conduction bands overlap, by at least 0.15 eV.", "With spin–orbit coupling it has no gap, as the valence and conduction bands overlap by at least 0.13 eV. Without it there is none, as they overlap by at least 0.15 eV. The two overlaps come from different k-points, so a change in them needn't all be the coupling's.", "Its bands, in r²SCAN+rVV10, touch or overlap only slightly, and that functional can close a real gap."], "on_the_method": {"known_error": "On compounds with a large volume per atom in our tests, it missed measured formation enthalpies by 0.06 eV per atom and volumes by 1.7% on average. Its competing phases and elements may have used any of our builds. Put on one zero, their energies agreed within 0.13 meV per atom in nine of ten, but about one magnetic run in fifty ended in another state."}}, "run_times": {"relaxation_and_ground_state": ["The learned potential PET-MAD, first guess at the structure, which DFT may not use (12 atoms): 14 s on 4 vCPUs (AMD EPYC).", "r²SCAN+rVV10 single point (12 atoms, 30 k-points, spin-polarised): 20 s on 4 vCPUs (AMD EPYC).", "r²SCAN+rVV10 single point, 4 runs (12 atoms): from 10 s (120 k-points, light settings) to 20 s (280 k-points) on 16 vCPUs (AMD EPYC), summing to 60 s.", "r²SCAN+rVV10 relaxation (12 atoms, 120 k-points, 6 steps): 25 s on 16 vCPUs (AMD EPYC).", "r²SCAN+rVV10 single point with band energies, 3 runs (12 atoms, 140 k-points): from 12 s (bands at 26 k-points) to 20 s (bands at 216 k-points) on 16 vCPUs (AMD EPYC), summing to 45 s.", "r²SCAN+rVV10 single point with density of states (12 atoms, 70 k-points, 560-point k-mesh for the density of states): 13 s on 16 vCPUs (AMD EPYC).", "r²SCAN+rVV10+SOC single point with density of states (12 atoms, 70 k-points, 560-point k-mesh for the density of states): 63 s on 16 vCPUs (AMD EPYC).", "r²SCAN+rVV10+SOC single point with band energies (12 atoms, 70 k-points, bands at 16 k-points): 25 s on 16 vCPUs (AMD EPYC).", "Together these used 64 vCPU-minutes."]}}